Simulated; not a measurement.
{"formula": "Ba2RhAu3Sn4", "space_group": "P-4m2", "property": "plasma frequency and Fermi velocity", "method": {"name": "r²SCAN", "program": "The DFT code and BoltzTraP2 26.3.1", "known_error": "In our tests on 28 metals, its plasma frequencies missed the measured ones by 13% in the median and were mostly too high, most of all in the magnets Fe and FeSn, at 1.7 and 2.6 times the measured."}, "notes": ["BoltzTraP2 interpolated the bands from 544 irreducible k-points. The sums over the Fermi surface are at 300 K, without spin–orbit coupling. The plasma frequency is Drude's, unscreened. All electrons are taken to have one mean free path λ, which isn't calculated. Correlations that make electrons heavier are left out."], "values": {"plasma_frequency_eV": 4.38, "rms_fermi_velocity_1e5_m_per_s": 5.89, "resistivity_times_mean_free_path_1e-16_ohm_m2": 16.7, "lowest_plasma_frequency_eV": 2.77, "highest_plasma_frequency_eV": 5.0, "resistivity_times_mean_free_path_along_best_axis_1e-16_ohm_m2": 12.6, "resistivity_times_mean_free_path_along_worst_axis_1e-16_ohm_m2": 47.6}, "structure": {"cell": {"a": 4.795, "c": 11.149}, "sites": [["Ba", "2g", 0, 0.5, 0.2435], ["Rh", "1a", 0, 0, 0], ["Au", "1b", 0.5, 0.5, 0], ["Au", "2g", 0, 0.5, 0.6366], ["Sn", "1c", 0.5, 0.5, 0.5], ["Sn", "1d", 0, 0, 0.5], ["Sn", "2g", 0, 0.5, 0.8864]], "relaxed_in": "r²SCAN", "starting_structure": "a calculated one from the Alexandria database"}, "ground_state": {"method": "r²SCAN", "program": "dft", "energy_above_hull_meV_per_atom": 39, "magnetic_order": "none"}, "notes_on_the_results": {"notes": ["The plasma frequency is 5.00 eV in the ab plane and 2.77 along c, with a root mean square of 4.38. On their own k-mesh, these sums have 0.54 states per eV and atom at the Fermi level.", "The resistivity times λ is 12.6 × 10⁻¹⁶ Ω m² in the ab plane and 47.6 along c, with a harmonic mean of 16.7."]}, "run_times": {"this_property": ["r²SCAN single point with band energies (10 atoms, 192 k-points, bands at 40 k-points): 28 s on 4 vCPUs (AMD EPYC).", "r²SCAN single point with band energies, 6 runs (10 atoms, 192 k-points): from 12 s (bands at 92 k-points) to 45 s (bands at 320 k-points) on 16 vCPUs (AMD EPYC), summing to 3.1 min.", "BoltzTraP2, band interpolation and Boltzmann transport, 4 runs (10 atoms, 6 bands): from 4 s (40 irreducible k-points) to 11 s (544 irreducible k-points) on 4 vCPUs (AMD EPYC), summing to 29 s.", "Together these used 53 vCPU-minutes."]}}